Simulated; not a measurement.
{"formula": "Rb3Dy2ErO6", "space_group": "C2/m", "property": "orbital make-up of the electronic states", "method": {"name": "r²SCAN, with Löwdin's projections of the states", "program": "our DFT code", "known_error": "In our tests on 61 crystals, our DFT code and VASP agreed within 0.05 eV on a centre and 1 point on a share nine times in ten, but another choice of orbitals often changes a share by 10 to 60% of itself, and typically moves a centre by 0.1 eV, or by 0.3 for an early metal's d and 0.7 for a metal's p."}, "notes": ["Our DFT code projects the states on free atoms' orbitals, made orthogonal by Löwdin's method, and our own script averages over energy, so counts and shares are approximate.", "A shell's centre is the mean energy of the middle 80% of its filled states, over all its element's atoms, and its marks are the means around their 10% and 90% points. Its count includes its share of the bonds, so a formally empty shell has one too.", "What a shell has below the lowest energy that is counted, as in the 2s bands of N, O and F, is left out, so its count can be short.", "Energies are from the valence-band top, and states are counted down to −12 eV, or −17 for Rb 4p. A shell may have gaps between its marks, so its centre is a mean and needn't be a level. Weight in a distant band can pull a mark far out, and the centre too.", "The shares of the highest filled and the lowest empty state are means over any states that are degenerate with them. Those within 0.3 eV can differ, since a flatter band nearby can outweigh that state.", "The d shells of Dy and Er are wide enough to take in part of the neighbours' states, so their weight in the filled states can be too high.", "These states are calculated without spin–orbit coupling, which would split Rb 4p.", "The remaining notes are on the crystal's structure and ground state.", "Dy and Er are calculated as trivalent, with their 4f electrons held in the core, so those moments and levels are left out. Their PAW files are pslibrary's, regenerated with an added f projector that was set by agreement with VASP.", "The gap in r²SCAN is usually too narrow, but the 4f levels that are left out, above all Pr's and Tb's, can really lie inside a wide gap, and make the real one narrower still."], "caution": "Some of these results are doubtful; see the notes after them.", "values": {"filled_shells": {"Rb 4p": {"electrons_per_atom": 5.9, "centre_eV": -10.0, "lower_mark_eV": -10.8, "upper_mark_eV": -9.6}, "Dy 5d": {"electrons_per_atom": 1.3, "centre_eV": -1.63, "lower_mark_eV": -2.5, "upper_mark_eV": -0.8}, "Er 5d": {"electrons_per_atom": 1.3, "centre_eV": -1.61, "lower_mark_eV": -2.5, "upper_mark_eV": -0.8}, "O 2p": {"electrons_per_atom": 5.1, "centre_eV": -1.07, "lower_mark_eV": -2.1, "upper_mark_eV": -0.2}}, "shares_within_0.3_eV_of_the_valence_band_top_percent": {"O 2p": 95, "Dy 5d": 1, "the rest": 4}, "shares_within_0.3_eV_of_the_conduction_band_bottom_percent": {"Dy 5d": 34, "Er 5d": 14, "O 2p": 5, "the rest": 48}, "shares_of_the_highest_filled_state_percent": {"O 2p": 98, "the rest": 2}, "shares_of_the_lowest_empty_state_percent": {"Dy 5d": 34, "Er 5d": 14, "O 2p": 4, "the rest": 48}}, "structure": {"cell": {"a": 5.999, "b": 10.391, "c": 6.804, "beta": 107.09}, "sites": [["Rb", "2a", 0, 0, 0], ["Rb", "4g", 0, 0.3335, 0], ["Dy", "4h", 0, 0.1667, 0.5], ["Er", "2d", 0, 0.5, 0.5], ["O", "4i", 0.2279, 0, 0.6752], ["O", "8j", 0.2236, 0.3348, 0.6752]], "relaxed_in": "r²SCAN", "starting_structure": "a calculated one from the Alexandria database"}, "ground_state": {"method": "r²SCAN", "program": "our DFT code", "energy_above_hull_meV_per_atom": 2, "magnetic_order_without_4f_moments": "none"}, "notes_on_the_results": {"notes": ["The highest energy at which Rb 4p holds most of the states is −9.36 eV, and the next band begins 6.55 eV above that.", "The rest of the states lies in shells that aren't named, such as most elements' outer s, or in no orbital, as between the atoms. At the conduction-band bottom it is so large that the named shells are a poor description. Most metals' empty p shells aren't projected on, so their neighbours' counts and shares take in part of that weight."]}, "run_times": {"this_property": ["Our DFT code, r²SCAN single point with density of states (12 atoms, 100 k-points, 1,089-point k-mesh for the density of states): 39 s on 16 vCPUs (Intel Xeon)."]}}